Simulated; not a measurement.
{"formula": "ZrCo2Si2", "space_group": "I4/mmm", "property": "pair of antisites", "of": {"defect": "Co and Si on each other's sites", "charge": 0}, "method": {"name": "r²SCAN supercell, relaxed in a fixed cell", "program": "dft", "known_error": "It wasn't checked against measurement; in our tests larger cells changed it by up to 0.52 eV, and may change it by more where the two atoms aren't neighbours or leave their sites."}, "notes": ["Two nearby atoms of unlike elements, from among Co, Si and Zr, were exchanged in a supercell of 60 atoms that repeats every 9.6 Å, and all atoms were relaxed in the fixed cell."], "values": {"energy_to_exchange_two_nearby_atoms_eV": 2.77}, "structure": {"cell": {"a": 3.72, "c": 9.598}, "sites": [["Zr", "2a", 0, 0, 0], ["Co", "4d", 0, 0.5, 0.25], ["Si", "4e", 0, 0, 0.3772]], "relaxed_in": "r²SCAN", "starting_structure": "a calculated one from the Materials Project"}, "ground_state": {"method": "r²SCAN", "program": "dft", "energy_above_hull_meV_per_atom": 0, "magnetic_order": "none"}, "notes_on_the_results": {"notes": ["The cheapest pair is Co–Si (2.22 Å), whose exchange takes 2.77 eV.", "The mean distance to the atoms that were nearest to each site goes from 2.22 to 2.33 Å with Si on Co's site (3 Si and 1 Co, which end at 2.21 to 2.38 Å) and from 2.25 to 2.27 Å with Co on Si's site (2 Si and 3 Co, which end at 2.16 to 2.34 Å).", "The exchanged atoms' moments: Co +0.9 μB, against +0.0 on its own site. Each is counted in a sphere whose size follows the atom's shortest bond, so part of a change can come from that. It has a net moment of 2.28 μB.", "A learned potential (PET-OMat) gave DFT its first guess, and found no other low minimum by pushing the atoms around this pair, leaving aside any in which it goes back. Further pairs were relaxed only with that potential, which puts Si–Zr (2.88 Å) and Co–Zr (3.04 Å) higher, though it can misrank them."]}, "run_times": {"this_property": ["The learned potential PET-OMat, relaxations of a supercell with an antisite pair (60 atoms, 3 defect positions): 29 s on 16 vCPUs (Intel Xeon).", "r²SCAN relaxation in a fixed cell, 3 runs (60 atoms, 3×3×3 k-mesh): from 58 s (4 steps) to 4.4 min (spin-polarised, 7 steps) on 16 vCPUs (AMD EPYC), summing to 6.5 min.", "r²SCAN single point, 4 runs: from 21 s (5 atoms, 2,160 k-points) to 16 min (60 atoms, 180 k-points, spin-polarised) on 16 vCPUs (AMD EPYC), summing to 22 min.", "r²SCAN single point (5 atoms, 324 k-points): 7 s on 4 vCPUs (AMD EPYC).", "Together these used 7.7 vCPU-hours.", "Its runs, timed or not, include those on the perfect crystal."]}}